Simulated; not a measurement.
{"formula": "KPt4Ge4", "space_group": "I422", "property": "orbital make-up of the electronic states", "method": {"name": "r²SCAN, with Löwdin's projections of the states", "program": "our DFT code", "known_error": "In our tests on 61 crystals, our DFT code and VASP agreed within 0.05 eV on a centre and 1 point on a share nine times in ten, but another choice of orbitals often changes a share by 10 to 60% of itself, and typically moves a centre by 0.1 eV, or by 0.3 for an early metal's d and 0.7 for a metal's p."}, "notes": ["Our DFT code projects the states on free atoms' orbitals, made orthogonal by Löwdin's method, and our own script averages over energy, so counts and shares are approximate.", "A shell's centre is the mean energy of the middle 80% of its filled states, over all its element's atoms, and its marks are the means around their 10% and 90% points. Its count includes its share of the bonds, so a formally empty shell has one too.", "Energies are from the Fermi level, and states are counted down to −12 eV, or −17 for K 3p, Ge 4s and Ge 4p. A shell may have gaps between its marks, so its centre is a mean and needn't be a level. Weight in a distant band can pull a mark far out, and the centre too.", "Densities of states are of both spins, and are converged to about 5%, except beside narrow peaks and in dips. Those at the Fermi level are averaged over about 0.1 eV, so beside a steep edge they take in its tail.", "The empty d shell of K isn't projected on, though those of Ca, Sr and Ba are. So the other atoms' figures take in part of that weight, and can read up to about a fifth higher than they would beside one of those three.", "The rest of the states lies in shells that aren't named, such as most elements' outer s, or in no orbital, as between the atoms. Most metals' empty p shells aren't projected on, so their neighbours' counts and shares take in part of that weight.", "These states are calculated without spin–orbit coupling, which would split Pt 5d."], "values": {"filled_shells": {"K 3p": {"electrons_per_atom": 6.0, "centre_eV": -14.61, "lower_mark_eV": -14.7, "upper_mark_eV": -14.6}, "Pt 5d": {"electrons_per_atom": 9.0, "centre_eV": -3.83, "lower_mark_eV": -6.0, "upper_mark_eV": -2.2}, "Ge 4s": {"electrons_per_atom": 1.5, "centre_eV": -9.4, "lower_mark_eV": -12.1, "upper_mark_eV": -3.2}, "Ge 4p": {"electrons_per_atom": 2.7, "centre_eV": -4.33, "lower_mark_eV": -8.3, "upper_mark_eV": -1.1}}, "states_at_the_fermi_level_per_eV_per_atom": 0.14, "mean_states_per_eV_per_atom_in_ranges_from_the_fermi_level": {"−1.5 to 0 eV": 0.26, "−0.3 to 0 eV": 0.17, "0 to 0.3 eV": 0.13, "0 to 1.5 eV": 0.31}, "shares_at_the_fermi_level_percent": {"Ge 4p": 54, "Pt 5d": 29, "Ge 4s": 3, "the rest": 14}, "states_at_the_fermi_level_per_eV_per_atom_of_its_element": {"Pt 5d": 0.092, "Ge 4s": 0.01, "Ge 4p": 0.17}}, "structure": {"cell": {"a": 8.633, "c": 4.787}, "sites": [["K", "2a", 0, 0, 0], ["Pt", "8j", 0.1739, 0.6739, 0.25], ["Ge", "8j", 0.3816, 0.8816, 0.25]], "relaxed_in": "r²SCAN", "starting_structure": "a calculated one, made by putting other elements into a structure from the Materials Project or the Crystallography Open Database and relaxing it with the learned potential PET-OMat"}, "ground_state": {"method": "r²SCAN", "program": "our DFT code", "energy_above_hull_meV_per_atom": 0, "magnetic_order": "none"}, "notes_on_the_results": {"notes": ["Within 1.5 eV of the Fermi level the density of states, per eV and atom and averaged over about 0.1 eV, is highest (0.68) at −1.45 eV. Within 1.5 eV of the Fermi level it is lowest (0.12) at −0.75 eV.", "The remaining notes are on the crystal's structure and ground state.", "The crystal's relaxation began in space group I4 with 9 atoms in the primitive cell, and ended within 0.03 Å of the higher symmetry of space group I422."]}, "run_times": {"this_property": ["Our DFT code, r²SCAN single point with density of states (9 atoms, 9×9×9 k-mesh, 16×16×16 k-mesh for the density of states): 2.1 min on 16 vCPUs (Intel Xeon)."]}}